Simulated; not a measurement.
{"formula": "CuCoGaF6", "space_group": "P-31c", "property": "band gap and magnetic moments under pressure", "method": {"name": "r²SCAN+U (U = 2.3 eV on Co), from cells of slightly less and more volume with the shape and atoms relaxed, at 0 K", "program": "dft", "known_error": "In our tests of r²SCAN on nine mostly stiff crystals without moments, the gap's dE/d ln V was on average 1.0 eV from the measured one and its dE/dP 7 meV per GPa, though a soft crystal's error per GPa can be many times that, and those tests say nothing of a magnet's slopes."}, "notes": ["The remaining notes are on the crystal's structure and ground state.", "In our tests on five chlorides and bromides, the gap in r²SCAN with a U was up to 1.5 eV too narrow. We have tested no fluoride, whose gap may be several eV too narrow.", "r²SCAN+U can choose the wrong magnetic order, or give one to a crystal that really has none."], "caution": "Some of these results are doubtful; see the notes after them.", "values": {"gap_slope_with_pressure_meV_per_GPa": -26.8, "gap_slope_with_log_volume_eV": 1.63, "least_direct_gap_slope_with_log_volume_eV": 1.63, "log_moment_slope_with_log_volume": 0.02, "hydrostatic_bulk_modulus_GPa": 61.0}, "structure": {"cell": {"a": 5.223, "c": 9.13}, "sites": [["Cu", "2b", 0, 0, 0], ["Co", "2c", "1/3", "2/3", 0.25], ["Ga", "2d", "2/3", "1/3", 0.25], ["F", "12i", 0.0212, 0.3667, 0.637]], "relaxed_in": "r²SCAN+U (U = 2.3 eV on Co)", "starting_structure": "a calculated one from the Alexandria database"}, "ground_state": {"method": "r²SCAN+U", "program": "dft", "energy_above_hull_meV_per_atom": 122, "band_gap_eV": 0.25, "magnetic_order": "antiferromagnetic", "kind_of_order_is_decided_in_this_method": false}, "notes_on_the_results": {"notes": ["With 1% less and more volume (steps of 0.01 in ln V), and the shape and atoms relaxed, in the same magnetic order, the pressure changes by +0.63 and −0.59 GPa, which is a bulk modulus of 61.0 GPa. Each 1% of volume changes a by 0.10% and c by 0.79%.", "The r²SCAN+U gap changes by −16 meV when squeezed and by +17 meV when stretched, so dE/d ln V is 1.63 eV and dE/dP is −26.8 meV per GPa.", "The gap stays direct, so the least direct gap has nearly the same slope.", "The integral of the spin density's size, which is 0.34 μB per atom, changes by −0.02% when squeezed and by +0.02% when stretched, so d ln m/d ln V is 0.02.", "In this method a strain lowers the structure's energy, so it is mechanically unstable, and these results are for it with its symmetry kept.", "The remaining notes are on the crystal's structure and ground state.", "The magnetic order is undecided, since the lowest states are too close to rank with confidence."]}, "run_times": {"this_property": ["r²SCAN+U relaxation in a fixed cell, 5 runs (18 atoms, 196 k-points, spin-polarised): from 21 s (1 step) to 41 s (4 steps) on 16 vCPUs, summing to 2.2 min.", "r²SCAN+U single point with band energies, 3 runs (18 atoms, 196 k-points, bands at 72 k-points, spin-polarised): 28 to 32 s each on 16 vCPUs, summing to 88 s.", "Together these used 59 vCPU-minutes."]}}